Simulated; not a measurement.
{"formula": "MgZnO2", "space_group": "P3m1", "property": "point defect", "of": {"defect": "Cl on O's site", "site": ["O", "1a", 0, 0, 0.6131]}, "method": {"name": "HSE06 supercell at one k-point, with the atoms held where r²SCAN left them after a search in PBEsol, and corrected for its size", "program": "VASP 6.6.1, with our DFT code for the band gap and the permittivities, and pydefect 0.10.1 for the correction", "known_error": "Twenty donors' levels were 0.13 eV from measured ones on average, but the eight deeper than 0.1 eV were 0.3 off and the worst 1.2."}, "notes": ["Charges from +1 to −1 were calculated, in a supercell of 72 atoms whose images lie 9.8 Å apart. There, at one mean-value k-point, away from Γ, VASP relaxed nine defect structures with PBEsol, and then, with r²SCAN, the best at each charge that the defect held. A relaxation stops, often at its first step in the second functional, once it is predicted to gain under 4 meV more in the first or 8 meV in the second, and that gain is counted. One that runs out of steps may have up to 50 meV left. The size correction (after Kumagai and Oba) uses a static permittivity of 7.0 to 7.5 by axis. Of two sites it is on the one that is lowest at a charge of +1, by 0.85 eV in PBEsol. Its other charges were started only there, and on another site its levels may differ.", "Only the nearest neighbours are listed, so longer bonds may be left out.", "The remaining notes are on the crystal's structure and ground state.", "The gap of an oxide of Zn, Cd, In or tetravalent Sn in r²SCAN is often half the real one."], "caution": "Some of these results are doubtful; see the notes after them.", "values": {"host_band_gap_eV": 3.54, "stable_charges": [1, 0], "transition_levels": [{"charges": "+1/0", "above_valence_band_eV": 3.46, "below_conduction_band_eV": 0.08, "kind": "shallow donor"}]}, "structure": {"cell": {"a": 3.261, "c": 5.128}, "sites": [["Mg", "1a", 0, 0, 0], ["Zn", "1b", "1/3", "2/3", 0.4939], ["O", "1a", 0, 0, 0.6131], ["O", "1b", "1/3", "2/3", 0.1078]], "relaxed_in": "r²SCAN", "starting_structure": "a calculated one from the Materials Project"}, "ground_state": {"method": "r²SCAN", "program": "our DFT code", "energy_above_hull_meV_per_atom": 53, "magnetic_order": "none"}, "notes_on_the_results": {"notes": ["VASP then ran HSE06 on two of the defect's structures and on the perfect cell, with the atoms held. Those are the states that were stable in r²SCAN or might become so, and the hybrid hasn't tested any other charge. The valence-band top is the perfect cell's highest level, moved by r²SCAN's step from its k-point to the true top, and the gap of 3.5 eV is HSE06's by our DFT code.", "As the Fermi level rises through the gap, the defect's charge goes from +1 to 0. (+1/0) is shallow: no deeper state of its electron was found, and a hydrogen-like model with a calculated band mass of 0.29 free-electron masses binds it by roughly 0.076 eV. No negative state was found to be stable in the gap.", "Counting from the valence-band top, the study from r²SCAN's energies, in the same gap, has (+1/0) shallow, about 0.076 eV from the conduction-band bottom by a hydrogen-like model.", "At a charge of +1, it has 3 Zn at 2.35 Å and 1 Mg at 2.54 Å, where O had 1 Mg at 1.98 Å and 3 Zn at 1.98 Å.", "In HSE06 some of the charge is in a band at a charge of 0, so that state is left out.", "At a charge of −1 the extra electrons spread widely from each of the search's usual starting structures that settled in PBEsol, whose conduction band lies too low. So four distorted starting structures were relaxed again at a k-point where that band lies 1.31 eV higher. None gave a settled structure with those electrons localised in the gap. A DX centre isn't ruled out.", "These further numbers aren't settled. A state at a charge of 0 isn't counted, since some of the charge is in a band. If it is counted, then by HSE06's own states, at +1 and 0, (+1/0) lies 0.37 eV inside the conduction band. The energy of so spread an electron depends on the cell. At its one k-point, the perfect crystal's lowest empty level lies 0.76 eV above the conduction-band bottom, and the electron gains up to 0.15 eV by exchange with itself.", "A shallow level's depth isn't the hybrid's own, since the model takes its mass and permittivity from the study in r²SCAN. HSE06 often makes so wide a gap too narrow, by a few tenths of an eV or, in the widest, by over 2 eV, so levels may lie further from one edge or both than is given, and one just inside the true gap may be missed.", "Another form of this crystal is 3 meV per atom lower, so this one may be unstable to a distortion that this supercell can't hold."]}, "run_times": {"this_property": ["Our DFT code, r²SCAN single point (4 atoms, 240 k-points): 5 s on 4 vCPUs (AMD EPYC).", "Our DFT code, HSE06 single point (4 atoms, 240 k-points): 8 s on 16 vCPUs (AMD EPYC).", "Our DFT code, r²SCAN single point with band energies (4 atoms, 450 k-points, bands at 4 k-points): 6 s on 4 vCPUs (AMD EPYC).", "Our DFT code, r²SCAN DFPT Γ-point phonons, permittivity and Born charges with their ground state (4 atoms, 384 k-points, further k-points of its own for the field's response): 30 s on 4 vCPUs (Intel Xeon Platinum 8488C).", "pydefect, finite-size charge corrections, 9 runs: 2 to 4 s each on 4 vCPUs, summing to 20 s.", "Its runs, timed or not, include those on the perfect crystal, and the semilocal search for the defect's structures."]}}